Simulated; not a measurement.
{"formula": "Nb6C2N", "space_group": "P-3m1", "property": "relaxed structure and formation energy", "method": {"name": "r²SCAN", "program": "dft", "known_error": "On alloys and other crystals with few anions or none in our tests, it missed measured formation enthalpies by 0.05 eV per atom and volumes by 1.5% on average. Its competing phases and elements may have used any of our builds. Put on one zero, their energies agreed within 0.13 meV per atom in nine of ten, but about one magnetic run in fifty ended in another state."}, "notes": ["A learned potential took the relaxation's first steps, and DFT finished it. No distortion of lower symmetry was looked for, except any that an order of spins or orbitals brings, so the crystal may be unstable against one.", "The hull is built from a list of measured and predicted phases of these elements, in the same method. Most of those were relaxed by a learned potential and then loosely by DFT, which in a few left the potential's cell as it was.", "In our tests the cohesive energies of 22 transition metals missed by 0.4 eV per atom on average, and a compound carries its elements' errors in proportion.", "The states at the Fermi level are averaged over about 0.1 eV.", "A label such as Nb1 counts that element's sites, in the structure's order.", "The formation energy is relative to bcc Nb, graphite and N₂ molecules.", "Our list of phases has no other structure of this formula, so none was compared."], "values": {"formation_energy_eV_per_atom": -0.74, "energy_above_hull_meV_per_atom": 5, "cohesive_energy_eV_per_atom": 7.25, "band_gap_eV": 0.0, "states_at_fermi_level_per_eV_per_atom": 0.34, "unenhanced_sommerfeld_coefficient_mJ_per_K2_per_mol_of_atoms": 0.8, "density_g_per_cm3": 7.93, "volume_Å3_per_atom": 13.85, "magnetic_order": "none", "dimensions_of_bonding": 3, "is_polar": false, "nearest_neighbours_Å": {"Nb–C": 2.17, "Nb–N": 2.17}, "neighbours": {"Nb1": "2 C at 2.17 Å, 1 N at 2.20 Å and 12 Nb at 3.03 to 3.14 Å", "Nb2": "1 N at 2.17 Å, 2 C at 2.19 Å and 12 Nb at 3.03 to 3.12 Å", "Nb3": "2 C at 2.19 Å, 1 N at 2.20 Å and 12 Nb at 3.02 to 3.15 Å", "C": "6 Nb (2 at 2.17 and 4 at 2.19 Å) [CNb₆ octahedron]", "N1": "6 Nb at 2.20 Å [NNb₆ octahedron]", "N2": "6 Nb (3 at 2.17 and 3 at 2.20 Å) [NNb₆ octahedron]"}, "lowest_mixture_of_other_formulas": [{"formula": "Nb2C", "space_group": "Pnma", "share_of_atoms": 0.667, "formation_energy_eV_per_atom": -0.591, "structure_is_from": "the Materials Project"}, {"formula": "Nb2N", "space_group": "P-31m", "share_of_atoms": 0.333, "formation_energy_eV_per_atom": -1.052, "structure_is_from": "the Materials Project"}], "energy_above_that_mixture_meV_per_atom": 5}, "structure": {"cell": {"a": 9.357, "c": 4.932}, "sites": [["Nb", "6i", 0.112, 0.888, 0.2508], ["Nb", "6i", 0.2222, 0.7778, 0.7479], ["Nb", "6i", 0.4454, 0.5546, 0.2523], ["C", "6g", 0.3327, 0, 0], ["N", "1a", 0, 0, 0], ["N", "2d", "1/3", "2/3", 0.5026]], "relaxed_in": "r²SCAN", "before_relaxation": {"source": "a calculated one from the Alexandria database", "space_group": "P-3m1", "cell": {"a": 9.41, "c": 4.957}, "sites": [["Nb", "6i", 0.1119, 0.8881, 0.2508], ["Nb", "6i", 0.2221, 0.7779, 0.7485], ["Nb", "6i", 0.4453, 0.5547, 0.2512], ["C", "6g", 0.3328, 0, 0], ["N", "1a", 0, 0, 0], ["N", "2d", "1/3", "2/3", 0.5023]]}}, "notes_on_the_results": {"notes": ["Through its 2 C and 1 N, Nb1 shares edges with 3 Nb, and corners with 9 Nb (Nb–C/N–Nb 91 to 180°). Through their 2 C and 1 N, Nb2 and Nb3 each share an edge with 1 Nb, and corners with 13 Nb (Nb–N/C–Nb 88 to 180°).", "No lower state came from starting with parallel spins."]}, "run_times": {"relaxation_and_ground_state": ["The learned potential PET-MAD, first guess at the structure, which DFT may not use (27 atoms): 12 s on 4 vCPUs (AMD EPYC).", "r²SCAN single point, 2 runs (27 atoms): 17 s (36 k-points, spin-polarised) and 22 s (112 k-points, light settings) on 4 vCPUs.", "r²SCAN single point, 3 runs (27 atoms): from 9 s (270 k-points) to 10 s (112 k-points, spin-polarised, light settings) on 16 vCPUs (AMD EPYC), summing to 28 s.", "r²SCAN relaxation (27 atoms, 128 k-points, 5 steps): 12 s on 16 vCPUs (AMD EPYC).", "r²SCAN single point with band energies (27 atoms, 180 k-points, bands at 90 k-points): 44 s on 16 vCPUs (Intel Xeon).", "Together these used 26 vCPU-minutes."]}}